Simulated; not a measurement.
{"series": "A molecule breaks one of a surface atom's bonds (the etchant: H₂O; the proton's relay: none; the surface: Ge(111), with one H on each top Ge atom; the site: 1; the bond: to *Ge (a back bond); the atom's bonds to the solid: 1; the added atom: Ge)", "what_changes": "the atom's end groups", "about": "These values are gathered from the members' own records, and the series may have further members that aren't given here. A pair of members is compared in the methods that have both. The methods disagree on it if two put it in opposite orders, each by more than any stated margin, and it's otherwise too close to tell if one is within that margin. Signs are counted likewise. A percentage is null where the mean size is within the margin. Agreement between methods doesn't show that they're right.", "quantities": [{"quantity": "the barrier from the lowest earlier minimum on the surface to the saddle, in eV", "methods_and_checks": ["Plane-wave PAW DFT on slabs in VASP 6.6.1, with no zero-point terms. A learned potential proposed the structures, r²SCAN+rVV10 converged them, and any other method is a single point on those. Where 17 saddles from the same search were set against experiments, mostly for small molecules on silicon and metals, r²SCAN+rVV10's energy from the gas was off by 0.38 eV on average (70% of their mean size), and too low in 16. Against seven measured activation energies of eliminations from silanes, halodisilanes and germanes in the gas, r²SCAN+rVV10 with zero-point terms was off by 0.18 eV on average (8%), and missed our mark on the changes between like reactions (0.28 eV off, or about 100% of their mean size). On those molecules ωB97M-V (7%) and CCSD(T) (5%) met our marks. The highest step of one atom's removal didn't predict the measured activation energies of eight whole etches of Si and SiO₂, and missed our mark. Three of those, all by halogens or their atoms, had a stage for which no path to a stable product was found, and the other five were off by 0.8 eV on average (about 80%). These checks, and any counts of repeated searches, are from calculations in our DFT code, another code. The quickest 26 of 28 steps that were searched afresh in both codes had the same sort of outcome, though in one a search found only a part of the path. Their r²SCAN+rVV10 barriers and other energies differed by a mean 0.018 eV (under 2%), and by at most 0.05 eV but for two reaction energies (0.13 and 0.28 eV), whose searches probably found different products. The other 2 weren't compared. RPBE has no dispersion term, so can put a state that dispersion binds, as it does a large adsorbed molecule, far too high. The methods' agreement is therefore also counted without it. A value “on a cluster” is a hybrid's on the slab, corrected to the named method on a cluster that is cut from it, and so isn't independent of that hybrid's."], "members": [{"member": "(OH)₃", "r²SCAN+rVV10": 1.78, "HSE06-D3(BJ)": 1.86, "rev-vdW-DF2": 1.73, "RPBE": 1.68, "ωB97M-V on a cluster": 1.96}, {"member": "Br₃", "note": "Its own record lists a doubt.", "r²SCAN+rVV10": 2.26, "HSE06-D3(BJ)": 2.48, "rev-vdW-DF2": 2.07, "RPBE": 1.85, "ωB97M-V on a cluster": 2.58}, {"member": "Cl₃", "r²SCAN+rVV10": 2.28, "HSE06-D3(BJ)": 2.47, "rev-vdW-DF2": 2.14, "RPBE": 2.04, "ωB97M-V on a cluster": 2.57}, {"member": "F₃", "r²SCAN+rVV10": 2.18, "HSE06-D3(BJ)": 2.32, "rev-vdW-DF2": 2.11, "RPBE": 2.11, "ωB97M-V on a cluster": 2.51}, {"member": "H(OH)₂", "r²SCAN+rVV10": 1.63, "HSE06-D3(BJ)": 1.68, "rev-vdW-DF2": 1.54, "RPBE": 1.54, "ωB97M-V on a cluster": 1.73}, {"member": "HCl₂", "r²SCAN+rVV10": 1.87, "HSE06-D3(BJ)": 1.99, "rev-vdW-DF2": 1.75, "RPBE": 1.71, "ωB97M-V on a cluster": 2.06}, {"member": "HF₂", "r²SCAN+rVV10": 1.82, "HSE06-D3(BJ)": 1.9, "rev-vdW-DF2": 1.72, "RPBE": 1.71, "ωB97M-V on a cluster": 2.03}, {"member": "H₂(OH)", "r²SCAN+rVV10": 1.57, "CCSD(T) on a cluster": 1.75, "HSE06-D3(BJ)": 1.6, "rev-vdW-DF2": 1.41, "RPBE": 1.39, "ωB97M-V on a cluster": 1.66}, {"member": "H₂Cl", "r²SCAN+rVV10": 1.6, "CCSD(T) on a cluster": 1.85, "HSE06-D3(BJ)": 1.71, "rev-vdW-DF2": 1.51, "RPBE": 1.57, "ωB97M-V on a cluster": 1.76}, {"member": "H₂F", "r²SCAN+rVV10": 1.59, "CCSD(T) on a cluster": 1.75, "HSE06-D3(BJ)": 1.61, "rev-vdW-DF2": 1.48, "RPBE": 1.41, "ωB97M-V on a cluster": 1.73}, {"member": "H₃", "r²SCAN+rVV10": 1.58, "CCSD(T) on a cluster": 1.82, "HSE06-D3(BJ)": 1.65, "rev-vdW-DF2": 1.43, "RPBE": 1.5, "ωB97M-V on a cluster": 1.74}], "agreement": {"margin": 0.03, "all methods but RPBE and ωB97M-V on a cluster and CCSD(T) on a cluster": {"on_each_member's_sign": {"agree": 11, "disagree": 0}, "on_each_pair's_order": {"agree": 41, "disagree": 2, "too_close_to_tell": 12}}, "all methods": {"on_each_member's_sign": {"agree": 11, "disagree": 0}, "on_each_pair's_order": {"agree": 40, "disagree": 3, "too_close_to_tell": 12}}, "HSE06-D3(BJ) against r²SCAN+rVV10": {"on_each_member's_sign": {"agree": 11, "disagree": 0}, "on_each_pair's_order": {"agree": 46, "disagree": 0, "too_close_to_tell": 9}, "mean_difference": 0.101, "mean_absolute_difference_as_percent_of_the_mean_size": 5.5, "mean_absolute_difference_in_changes_between_members_as_percent_of_their_mean_size": 23.3}, "rev-vdW-DF2 against r²SCAN+rVV10": {"on_each_member's_sign": {"agree": 11, "disagree": 0}, "on_each_pair's_order": {"agree": 42, "disagree": 1, "too_close_to_tell": 12}, "mean_difference": -0.115, "mean_absolute_difference_as_percent_of_the_mean_size": 6.3, "mean_absolute_difference_in_changes_between_members_as_percent_of_their_mean_size": 15.5}, "RPBE against r²SCAN+rVV10": {"on_each_member's_sign": {"agree": 11, "disagree": 0}, "on_each_pair's_order": {"agree": 42, "disagree": 2, "too_close_to_tell": 11}, "mean_difference": -0.15, "mean_absolute_difference_as_percent_of_the_mean_size": 8.2, "mean_absolute_difference_in_changes_between_members_as_percent_of_their_mean_size": 35.6}, "ωB97M-V on a cluster against r²SCAN+rVV10": {"on_each_member's_sign": {"agree": 11, "disagree": 0}, "on_each_pair's_order": {"agree": 44, "disagree": 0, "too_close_to_tell": 11}, "mean_difference": 0.197, "mean_absolute_difference_as_percent_of_the_mean_size": 10.8, "mean_absolute_difference_in_changes_between_members_as_percent_of_their_mean_size": 30.3}, "CCSD(T) on a cluster against r²SCAN+rVV10": {"on_each_member's_sign": {"agree": 4, "disagree": 0}, "on_each_pair's_order": {"agree": 0, "disagree": 0, "too_close_to_tell": 6}, "mean_difference": 0.207, "mean_absolute_difference_as_percent_of_the_mean_size": 13.1, "mean_absolute_difference_in_changes_between_members_as_percent_of_their_mean_size": null}}}, {"quantity": "the largest rise on the whole way from the reactants to the products, any desorption included, in eV", "methods_and_checks": ["Plane-wave PAW DFT on slabs in VASP 6.6.1, with no zero-point terms. A learned potential proposed the structures, r²SCAN+rVV10 converged them, and any other method is a single point on those. Where 17 saddles from the same search were set against experiments, mostly for small molecules on silicon and metals, r²SCAN+rVV10's energy from the gas was off by 0.38 eV on average (70% of their mean size), and too low in 16. Against seven measured activation energies of eliminations from silanes, halodisilanes and germanes in the gas, r²SCAN+rVV10 with zero-point terms was off by 0.18 eV on average (8%), and missed our mark on the changes between like reactions (0.28 eV off, or about 100% of their mean size). On those molecules ωB97M-V (7%) and CCSD(T) (5%) met our marks. The highest step of one atom's removal didn't predict the measured activation energies of eight whole etches of Si and SiO₂, and missed our mark. Three of those, all by halogens or their atoms, had a stage for which no path to a stable product was found, and the other five were off by 0.8 eV on average (about 80%). These checks, and any counts of repeated searches, are from calculations in our DFT code, another code. The quickest 26 of 28 steps that were searched afresh in both codes had the same sort of outcome, though in one a search found only a part of the path. Their r²SCAN+rVV10 barriers and other energies differed by a mean 0.018 eV (under 2%), and by at most 0.05 eV but for two reaction energies (0.13 and 0.28 eV), whose searches probably found different products. The other 2 weren't compared. RPBE has no dispersion term, so can put a state that dispersion binds, as it does a large adsorbed molecule, far too high. The methods' agreement is therefore also counted without it. A value “on a cluster” is a hybrid's on the slab, corrected to the named method on a cluster that is cut from it, and so isn't independent of that hybrid's."], "members": [{"member": "(OH)₃", "r²SCAN+rVV10": 1.78, "HSE06-D3(BJ)": 1.86, "rev-vdW-DF2": 1.73, "RPBE": 1.68, "ωB97M-V on a cluster": 1.96}, {"member": "Br₃", "note": "Its own record lists a doubt.", "r²SCAN+rVV10": 2.26, "HSE06-D3(BJ)": 2.48, "rev-vdW-DF2": 2.07, "RPBE": 1.89, "ωB97M-V on a cluster": 2.58}, {"member": "Cl₃", "r²SCAN+rVV10": 2.28, "HSE06-D3(BJ)": 2.47, "rev-vdW-DF2": 2.14, "RPBE": 2.07, "ωB97M-V on a cluster": 2.57}, {"member": "F₃", "r²SCAN+rVV10": 2.18, "HSE06-D3(BJ)": 2.32, "rev-vdW-DF2": 2.11, "RPBE": 2.22, "ωB97M-V on a cluster": 2.51}, {"member": "H(OH)₂", "r²SCAN+rVV10": 1.63, "HSE06-D3(BJ)": 1.68, "rev-vdW-DF2": 1.54, "RPBE": 1.54, "ωB97M-V on a cluster": 1.73}, {"member": "HCl₂", "r²SCAN+rVV10": 1.87, "HSE06-D3(BJ)": 1.99, "rev-vdW-DF2": 1.75, "RPBE": 1.71, "ωB97M-V on a cluster": 2.06}, {"member": "HF₂", "r²SCAN+rVV10": 1.82, "HSE06-D3(BJ)": 1.9, "rev-vdW-DF2": 1.72, "RPBE": 1.81, "ωB97M-V on a cluster": 2.03}, {"member": "H₂(OH)", "r²SCAN+rVV10": 1.57, "CCSD(T) on a cluster": 1.75, "HSE06-D3(BJ)": 1.6, "rev-vdW-DF2": 1.41, "RPBE": 1.39, "ωB97M-V on a cluster": 1.66}, {"member": "H₂Cl", "r²SCAN+rVV10": 1.6, "CCSD(T) on a cluster": 1.85, "HSE06-D3(BJ)": 1.71, "rev-vdW-DF2": 1.51, "RPBE": 1.57, "ωB97M-V on a cluster": 1.76}, {"member": "H₂F", "r²SCAN+rVV10": 1.59, "CCSD(T) on a cluster": 1.75, "HSE06-D3(BJ)": 1.61, "rev-vdW-DF2": 1.48, "RPBE": 1.47, "ωB97M-V on a cluster": 1.73}, {"member": "H₃", "r²SCAN+rVV10": 1.58, "CCSD(T) on a cluster": 1.82, "HSE06-D3(BJ)": 1.65, "rev-vdW-DF2": 1.43, "RPBE": 1.65, "ωB97M-V on a cluster": 1.74}], "agreement": {"margin": 0.03, "all methods but RPBE and ωB97M-V on a cluster and CCSD(T) on a cluster": {"on_each_member's_sign": {"agree": 11, "disagree": 0}, "on_each_pair's_order": {"agree": 41, "disagree": 2, "too_close_to_tell": 12}}, "all methods": {"on_each_member's_sign": {"agree": 11, "disagree": 0}, "on_each_pair's_order": {"agree": 39, "disagree": 6, "too_close_to_tell": 10}}, "HSE06-D3(BJ) against r²SCAN+rVV10": {"on_each_member's_sign": {"agree": 11, "disagree": 0}, "on_each_pair's_order": {"agree": 46, "disagree": 0, "too_close_to_tell": 9}, "mean_difference": 0.101, "mean_absolute_difference_as_percent_of_the_mean_size": 5.5, "mean_absolute_difference_in_changes_between_members_as_percent_of_their_mean_size": 23.3}, "rev-vdW-DF2 against r²SCAN+rVV10": {"on_each_member's_sign": {"agree": 11, "disagree": 0}, "on_each_pair's_order": {"agree": 42, "disagree": 1, "too_close_to_tell": 12}, "mean_difference": -0.115, "mean_absolute_difference_as_percent_of_the_mean_size": 6.3, "mean_absolute_difference_in_changes_between_members_as_percent_of_their_mean_size": 15.5}, "RPBE against r²SCAN+rVV10": {"on_each_member's_sign": {"agree": 11, "disagree": 0}, "on_each_pair's_order": {"agree": 41, "disagree": 4, "too_close_to_tell": 10}, "mean_difference": -0.105, "mean_absolute_difference_as_percent_of_the_mean_size": 6.8, "mean_absolute_difference_in_changes_between_members_as_percent_of_their_mean_size": 45.6}, "ωB97M-V on a cluster against r²SCAN+rVV10": {"on_each_member's_sign": {"agree": 11, "disagree": 0}, "on_each_pair's_order": {"agree": 44, "disagree": 0, "too_close_to_tell": 11}, "mean_difference": 0.197, "mean_absolute_difference_as_percent_of_the_mean_size": 10.8, "mean_absolute_difference_in_changes_between_members_as_percent_of_their_mean_size": 30.3}, "CCSD(T) on a cluster against r²SCAN+rVV10": {"on_each_member's_sign": {"agree": 4, "disagree": 0}, "on_each_pair's_order": {"agree": 0, "disagree": 0, "too_close_to_tell": 6}, "mean_difference": 0.207, "mean_absolute_difference_as_percent_of_the_mean_size": 13.1, "mean_absolute_difference_in_changes_between_members_as_percent_of_their_mean_size": null}}}, {"quantity": "the saddle's energy from the gas, in eV", "methods_and_checks": ["Plane-wave PAW DFT on slabs in VASP 6.6.1, with no zero-point terms. A learned potential proposed the structures, r²SCAN+rVV10 converged them, and any other method is a single point on those. Where 17 saddles from the same search were set against experiments, mostly for small molecules on silicon and metals, r²SCAN+rVV10's energy from the gas was off by 0.38 eV on average (70% of their mean size), and too low in 16. Against seven measured activation energies of eliminations from silanes, halodisilanes and germanes in the gas, r²SCAN+rVV10 with zero-point terms was off by 0.18 eV on average (8%), and missed our mark on the changes between like reactions (0.28 eV off, or about 100% of their mean size). On those molecules ωB97M-V (7%) and CCSD(T) (5%) met our marks. The highest step of one atom's removal didn't predict the measured activation energies of eight whole etches of Si and SiO₂, and missed our mark. Three of those, all by halogens or their atoms, had a stage for which no path to a stable product was found, and the other five were off by 0.8 eV on average (about 80%). These checks, and any counts of repeated searches, are from calculations in our DFT code, another code. The quickest 26 of 28 steps that were searched afresh in both codes had the same sort of outcome, though in one a search found only a part of the path. Their r²SCAN+rVV10 barriers and other energies differed by a mean 0.018 eV (under 2%), and by at most 0.05 eV but for two reaction energies (0.13 and 0.28 eV), whose searches probably found different products. The other 2 weren't compared. RPBE has no dispersion term, so can put a state that dispersion binds, as it does a large adsorbed molecule, far too high. The methods' agreement is therefore also counted without it. A value “on a cluster” is a hybrid's on the slab, corrected to the named method on a cluster that is cut from it, and so isn't independent of that hybrid's."], "members": [{"member": "(OH)₃", "r²SCAN+rVV10": 1.25, "HSE06-D3(BJ)": 1.38, "rev-vdW-DF2": 1.25, "RPBE": 1.48, "ωB97M-V on a cluster": 1.49}, {"member": "Br₃", "note": "Its own record lists a doubt.", "r²SCAN+rVV10": 1.98, "HSE06-D3(BJ)": 2.24, "rev-vdW-DF2": 1.82, "RPBE": 1.89, "ωB97M-V on a cluster": 2.36}, {"member": "Cl₃", "r²SCAN+rVV10": 2.0, "HSE06-D3(BJ)": 2.23, "rev-vdW-DF2": 1.89, "RPBE": 2.07, "ωB97M-V on a cluster": 2.34}, {"member": "F₃", "r²SCAN+rVV10": 1.79, "HSE06-D3(BJ)": 2.05, "rev-vdW-DF2": 1.8, "RPBE": 2.22, "ωB97M-V on a cluster": 2.18}, {"member": "H(OH)₂", "r²SCAN+rVV10": 1.16, "HSE06-D3(BJ)": 1.26, "rev-vdW-DF2": 1.12, "RPBE": 1.39, "ωB97M-V on a cluster": 1.34}, {"member": "HCl₂", "r²SCAN+rVV10": 1.59, "HSE06-D3(BJ)": 1.75, "rev-vdW-DF2": 1.51, "RPBE": 1.73, "ωB97M-V on a cluster": 1.83}, {"member": "HF₂", "r²SCAN+rVV10": 1.48, "HSE06-D3(BJ)": 1.64, "rev-vdW-DF2": 1.46, "RPBE": 1.81, "ωB97M-V on a cluster": 1.74}, {"member": "H₂(OH)", "r²SCAN+rVV10": 1.21, "CCSD(T) on a cluster": 1.47, "HSE06-D3(BJ)": 1.3, "rev-vdW-DF2": 1.1, "RPBE": 1.41, "ωB97M-V on a cluster": 1.37}, {"member": "H₂Cl", "r²SCAN+rVV10": 1.36, "CCSD(T) on a cluster": 1.65, "HSE06-D3(BJ)": 1.49, "rev-vdW-DF2": 1.29, "RPBE": 1.56, "ωB97M-V on a cluster": 1.55}, {"member": "H₂F", "r²SCAN+rVV10": 1.24, "CCSD(T) on a cluster": 1.48, "HSE06-D3(BJ)": 1.32, "rev-vdW-DF2": 1.16, "RPBE": 1.47, "ωB97M-V on a cluster": 1.4}, {"member": "H₃", "r²SCAN+rVV10": 1.44, "CCSD(T) on a cluster": 1.71, "HSE06-D3(BJ)": 1.52, "rev-vdW-DF2": 1.31, "RPBE": 1.65, "ωB97M-V on a cluster": 1.6}], "agreement": {"margin": 0.03, "all methods but RPBE and ωB97M-V on a cluster and CCSD(T) on a cluster": {"on_each_member's_sign": {"agree": 11, "disagree": 0}, "on_each_pair's_order": {"agree": 49, "disagree": 0, "too_close_to_tell": 6}}, "all methods": {"on_each_member's_sign": {"agree": 11, "disagree": 0}, "on_each_pair's_order": {"agree": 47, "disagree": 3, "too_close_to_tell": 5}}, "HSE06-D3(BJ) against r²SCAN+rVV10": {"on_each_member's_sign": {"agree": 11, "disagree": 0}, "on_each_pair's_order": {"agree": 51, "disagree": 0, "too_close_to_tell": 4}, "mean_difference": 0.153, "mean_absolute_difference_as_percent_of_the_mean_size": 10.2, "mean_absolute_difference_in_changes_between_members_as_percent_of_their_mean_size": 22.5}, "rev-vdW-DF2 against r²SCAN+rVV10": {"on_each_member's_sign": {"agree": 11, "disagree": 0}, "on_each_pair's_order": {"agree": 49, "disagree": 0, "too_close_to_tell": 6}, "mean_difference": -0.0718, "mean_absolute_difference_as_percent_of_the_mean_size": 4.9, "mean_absolute_difference_in_changes_between_members_as_percent_of_their_mean_size": 18.4}, "RPBE against r²SCAN+rVV10": {"on_each_member's_sign": {"agree": 11, "disagree": 0}, "on_each_pair's_order": {"agree": 48, "disagree": 3, "too_close_to_tell": 4}, "mean_difference": 0.198, "mean_absolute_difference_as_percent_of_the_mean_size": 14.3, "mean_absolute_difference_in_changes_between_members_as_percent_of_their_mean_size": 41.1}, "ωB97M-V on a cluster against r²SCAN+rVV10": {"on_each_member's_sign": {"agree": 11, "disagree": 0}, "on_each_pair's_order": {"agree": 51, "disagree": 0, "too_close_to_tell": 4}, "mean_difference": 0.245, "mean_absolute_difference_as_percent_of_the_mean_size": 16.4, "mean_absolute_difference_in_changes_between_members_as_percent_of_their_mean_size": 28.6}, "CCSD(T) on a cluster against r²SCAN+rVV10": {"on_each_member's_sign": {"agree": 4, "disagree": 0}, "on_each_pair's_order": {"agree": 5, "disagree": 0, "too_close_to_tell": 1}, "mean_difference": 0.265, "mean_absolute_difference_as_percent_of_the_mean_size": 20.2, "mean_absolute_difference_in_changes_between_members_as_percent_of_their_mean_size": 19.8}}}, {"quantity": "the adsorption energy, in eV", "methods_and_checks": ["Plane-wave PAW DFT on slabs in VASP 6.6.1, with no zero-point terms. A learned potential proposed the structures, r²SCAN+rVV10 converged them, and any other method is a single point on those. Where 17 saddles from the same search were set against experiments, mostly for small molecules on silicon and metals, r²SCAN+rVV10's energy from the gas was off by 0.38 eV on average (70% of their mean size), and too low in 16. Against seven measured activation energies of eliminations from silanes, halodisilanes and germanes in the gas, r²SCAN+rVV10 with zero-point terms was off by 0.18 eV on average (8%), and missed our mark on the changes between like reactions (0.28 eV off, or about 100% of their mean size). On those molecules ωB97M-V (7%) and CCSD(T) (5%) met our marks. The highest step of one atom's removal didn't predict the measured activation energies of eight whole etches of Si and SiO₂, and missed our mark. Three of those, all by halogens or their atoms, had a stage for which no path to a stable product was found, and the other five were off by 0.8 eV on average (about 80%). These checks, and any counts of repeated searches, are from calculations in our DFT code, another code. The quickest 26 of 28 steps that were searched afresh in both codes had the same sort of outcome, though in one a search found only a part of the path. Their r²SCAN+rVV10 barriers and other energies differed by a mean 0.018 eV (under 2%), and by at most 0.05 eV but for two reaction energies (0.13 and 0.28 eV), whose searches probably found different products. The other 2 weren't compared. RPBE has no dispersion term, so can put a state that dispersion binds, as it does a large adsorbed molecule, far too high. The methods' agreement is therefore also counted without it. A value “on a cluster” is a hybrid's on the slab, corrected to the named method on a cluster that is cut from it, and so isn't independent of that hybrid's."], "members": [{"member": "(OH)₃", "r²SCAN+rVV10": -0.53, "HSE06-D3(BJ)": -0.48, "rev-vdW-DF2": -0.49, "RPBE": -0.2, "ωB97M-V on a cluster": -0.47}, {"member": "Br₃", "note": "Its own record lists a doubt.", "r²SCAN+rVV10": -0.28, "HSE06-D3(BJ)": -0.24, "rev-vdW-DF2": -0.25, "RPBE": 0.03, "ωB97M-V on a cluster": -0.23}, {"member": "Cl₃", "r²SCAN+rVV10": -0.28, "HSE06-D3(BJ)": -0.24, "rev-vdW-DF2": -0.24, "RPBE": 0.03, "ωB97M-V on a cluster": -0.23}, {"member": "F₃", "r²SCAN+rVV10": -0.39, "HSE06-D3(BJ)": -0.27, "rev-vdW-DF2": -0.3, "RPBE": 0.12, "ωB97M-V on a cluster": -0.32}, {"member": "H(OH)₂", "r²SCAN+rVV10": -0.47, "HSE06-D3(BJ)": -0.42, "rev-vdW-DF2": -0.42, "RPBE": -0.15, "ωB97M-V on a cluster": -0.39}, {"member": "HCl₂", "r²SCAN+rVV10": -0.27, "HSE06-D3(BJ)": -0.24, "rev-vdW-DF2": -0.24, "RPBE": 0.02, "ωB97M-V on a cluster": -0.23}, {"member": "HF₂", "r²SCAN+rVV10": -0.34, "HSE06-D3(BJ)": -0.26, "rev-vdW-DF2": -0.26, "RPBE": 0.1, "ωB97M-V on a cluster": -0.3}, {"member": "H₂(OH)", "r²SCAN+rVV10": -0.36, "CCSD(T) on a cluster": -0.28, "HSE06-D3(BJ)": -0.3, "rev-vdW-DF2": -0.31, "RPBE": 0.02, "ωB97M-V on a cluster": -0.29}, {"member": "H₂Cl", "r²SCAN+rVV10": -0.24, "CCSD(T) on a cluster": -0.2, "HSE06-D3(BJ)": -0.22, "rev-vdW-DF2": -0.22, "RPBE": 0.0, "ωB97M-V on a cluster": -0.21}, {"member": "H₂F", "r²SCAN+rVV10": -0.36, "CCSD(T) on a cluster": -0.27, "HSE06-D3(BJ)": -0.29, "rev-vdW-DF2": -0.32, "RPBE": 0.06, "ωB97M-V on a cluster": -0.33}, {"member": "H₃", "r²SCAN+rVV10": -0.14, "CCSD(T) on a cluster": -0.11, "HSE06-D3(BJ)": -0.12, "rev-vdW-DF2": -0.12, "RPBE": 0.15, "ωB97M-V on a cluster": -0.14}], "agreement": {"margin": 0.03, "all methods but RPBE and ωB97M-V on a cluster and CCSD(T) on a cluster": {"on_each_member's_sign": {"agree": 11, "disagree": 0}, "on_each_pair's_order": {"agree": 37, "disagree": 0, "too_close_to_tell": 18}}, "all methods": {"on_each_member's_sign": {"agree": 2, "disagree": 4, "too_close_to_tell": 5}, "on_each_pair's_order": {"agree": 26, "disagree": 11, "too_close_to_tell": 18}}, "HSE06-D3(BJ) against r²SCAN+rVV10": {"on_each_member's_sign": {"agree": 11, "disagree": 0}, "on_each_pair's_order": {"agree": 37, "disagree": 0, "too_close_to_tell": 18}, "mean_difference": 0.0527, "mean_absolute_difference_as_percent_of_the_mean_size": 15.8, "mean_absolute_difference_in_changes_between_members_as_percent_of_their_mean_size": 26.2}, "rev-vdW-DF2 against r²SCAN+rVV10": {"on_each_member's_sign": {"agree": 11, "disagree": 0}, "on_each_pair's_order": {"agree": 41, "disagree": 0, "too_close_to_tell": 14}, "mean_difference": 0.0445, "mean_absolute_difference_as_percent_of_the_mean_size": 13.4, "mean_absolute_difference_in_changes_between_members_as_percent_of_their_mean_size": 19.9}, "RPBE against r²SCAN+rVV10": {"on_each_member's_sign": {"agree": 2, "disagree": 4, "too_close_to_tell": 5}, "on_each_pair's_order": {"agree": 26, "disagree": 10, "too_close_to_tell": 19}, "mean_difference": 0.349, "mean_absolute_difference_as_percent_of_the_mean_size": 104.9, "mean_absolute_difference_in_changes_between_members_as_percent_of_their_mean_size": 72.0}, "ωB97M-V on a cluster against r²SCAN+rVV10": {"on_each_member's_sign": {"agree": 11, "disagree": 0}, "on_each_pair's_order": {"agree": 43, "disagree": 0, "too_close_to_tell": 12}, "mean_difference": 0.0473, "mean_absolute_difference_as_percent_of_the_mean_size": 14.2, "mean_absolute_difference_in_changes_between_members_as_percent_of_their_mean_size": 21.0}, "CCSD(T) on a cluster against r²SCAN+rVV10": {"on_each_member's_sign": {"agree": 4, "disagree": 0}, "on_each_pair's_order": {"agree": 5, "disagree": 0, "too_close_to_tell": 1}, "mean_difference": 0.06, "mean_absolute_difference_as_percent_of_the_mean_size": 21.8, "mean_absolute_difference_in_changes_between_members_as_percent_of_their_mean_size": 28.2}}}, {"quantity": "the reaction energy, in eV", "methods_and_checks": ["Plane-wave PAW DFT on slabs in VASP 6.6.1, with no zero-point terms. A learned potential proposed the structures, r²SCAN+rVV10 converged them, and any other method is a single point on those. Where 17 saddles from the same search were set against experiments, mostly for small molecules on silicon and metals, r²SCAN+rVV10's energy from the gas was off by 0.38 eV on average (70% of their mean size), and too low in 16. Against seven measured activation energies of eliminations from silanes, halodisilanes and germanes in the gas, r²SCAN+rVV10 with zero-point terms was off by 0.18 eV on average (8%), and missed our mark on the changes between like reactions (0.28 eV off, or about 100% of their mean size). On those molecules ωB97M-V (7%) and CCSD(T) (5%) met our marks. The highest step of one atom's removal didn't predict the measured activation energies of eight whole etches of Si and SiO₂, and missed our mark. Three of those, all by halogens or their atoms, had a stage for which no path to a stable product was found, and the other five were off by 0.8 eV on average (about 80%). These checks, and any counts of repeated searches, are from calculations in our DFT code, another code. The quickest 26 of 28 steps that were searched afresh in both codes had the same sort of outcome, though in one a search found only a part of the path. Their r²SCAN+rVV10 barriers and other energies differed by a mean 0.018 eV (under 2%), and by at most 0.05 eV but for two reaction energies (0.13 and 0.28 eV), whose searches probably found different products. The other 2 weren't compared. RPBE has no dispersion term, so can put a state that dispersion binds, as it does a large adsorbed molecule, far too high. The methods' agreement is therefore also counted without it. A value “on a cluster” is a hybrid's on the slab, corrected to the named method on a cluster that is cut from it, and so isn't independent of that hybrid's."], "members": [{"member": "(OH)₃", "r²SCAN+rVV10": 0.38, "HSE06-D3(BJ)": 0.56, "rev-vdW-DF2": 0.48, "RPBE": 0.09, "ωB97M-V on a cluster": 0.43}, {"member": "Br₃", "note": "Its own record lists a doubt.", "r²SCAN+rVV10": 0.76, "HSE06-D3(BJ)": 1.16, "rev-vdW-DF2": 0.9, "RPBE": 0.19, "ωB97M-V on a cluster": 0.95}, {"member": "Cl₃", "r²SCAN+rVV10": 0.71, "HSE06-D3(BJ)": 1.02, "rev-vdW-DF2": 0.84, "RPBE": 0.25, "ωB97M-V on a cluster": 0.84}, {"member": "F₃", "r²SCAN+rVV10": 0.66, "HSE06-D3(BJ)": 0.8, "rev-vdW-DF2": 0.76, "RPBE": 0.49, "ωB97M-V on a cluster": 0.7}, {"member": "H(OH)₂", "r²SCAN+rVV10": 0.27, "HSE06-D3(BJ)": 0.46, "rev-vdW-DF2": 0.34, "RPBE": 0.0, "ωB97M-V on a cluster": 0.32}, {"member": "HCl₂", "r²SCAN+rVV10": 0.45, "HSE06-D3(BJ)": 0.73, "rev-vdW-DF2": 0.53, "RPBE": 0.07, "ωB97M-V on a cluster": 0.57}, {"member": "HF₂", "r²SCAN+rVV10": 0.3, "HSE06-D3(BJ)": 0.45, "rev-vdW-DF2": 0.36, "RPBE": 0.11, "ωB97M-V on a cluster": 0.32}, {"member": "H₂(OH)", "r²SCAN+rVV10": 0.28, "CCSD(T) on a cluster": 0.34, "HSE06-D3(BJ)": 0.47, "rev-vdW-DF2": 0.32, "RPBE": 0.05, "ωB97M-V on a cluster": 0.32}, {"member": "H₂Cl", "r²SCAN+rVV10": 0.4, "CCSD(T) on a cluster": 0.51, "HSE06-D3(BJ)": 0.63, "rev-vdW-DF2": 0.45, "RPBE": 0.13, "ωB97M-V on a cluster": 0.48}, {"member": "H₂F", "r²SCAN+rVV10": 0.27, "CCSD(T) on a cluster": 0.31, "HSE06-D3(BJ)": 0.44, "rev-vdW-DF2": 0.31, "RPBE": 0.07, "ωB97M-V on a cluster": 0.31}, {"member": "H₃", "r²SCAN+rVV10": 0.5, "CCSD(T) on a cluster": 0.59, "HSE06-D3(BJ)": 0.69, "rev-vdW-DF2": 0.53, "RPBE": 0.33, "ωB97M-V on a cluster": 0.55}], "agreement": {"margin": 0.03, "all methods but RPBE and ωB97M-V on a cluster and CCSD(T) on a cluster": {"on_each_member's_sign": {"agree": 11, "disagree": 0}, "on_each_pair's_order": {"agree": 47, "disagree": 1, "too_close_to_tell": 7}}, "all methods": {"on_each_member's_sign": {"agree": 10, "disagree": 0, "too_close_to_tell": 1}, "on_each_pair's_order": {"agree": 34, "disagree": 8, "too_close_to_tell": 13}}, "HSE06-D3(BJ) against r²SCAN+rVV10": {"on_each_member's_sign": {"agree": 11, "disagree": 0}, "on_each_pair's_order": {"agree": 47, "disagree": 1, "too_close_to_tell": 7}, "mean_difference": 0.221, "mean_absolute_difference_as_percent_of_the_mean_size": 48.8, "mean_absolute_difference_in_changes_between_members_as_percent_of_their_mean_size": 40.7}, "rev-vdW-DF2 against r²SCAN+rVV10": {"on_each_member's_sign": {"agree": 11, "disagree": 0}, "on_each_pair's_order": {"agree": 47, "disagree": 0, "too_close_to_tell": 8}, "mean_difference": 0.0764, "mean_absolute_difference_as_percent_of_the_mean_size": 16.9, "mean_absolute_difference_in_changes_between_members_as_percent_of_their_mean_size": 20.8}, "RPBE against r²SCAN+rVV10": {"on_each_member's_sign": {"agree": 10, "disagree": 0, "too_close_to_tell": 1}, "on_each_pair's_order": {"agree": 35, "disagree": 7, "too_close_to_tell": 13}, "mean_difference": -0.291, "mean_absolute_difference_as_percent_of_the_mean_size": 64.3, "mean_absolute_difference_in_changes_between_members_as_percent_of_their_mean_size": 67.9}, "ωB97M-V on a cluster against r²SCAN+rVV10": {"on_each_member's_sign": {"agree": 11, "disagree": 0}, "on_each_pair's_order": {"agree": 47, "disagree": 0, "too_close_to_tell": 8}, "mean_difference": 0.0736, "mean_absolute_difference_as_percent_of_the_mean_size": 16.3, "mean_absolute_difference_in_changes_between_members_as_percent_of_their_mean_size": 26.3}, "CCSD(T) on a cluster against r²SCAN+rVV10": {"on_each_member's_sign": {"agree": 4, "disagree": 0}, "on_each_pair's_order": {"agree": 5, "disagree": 0, "too_close_to_tell": 1}, "mean_difference": 0.075, "mean_absolute_difference_as_percent_of_the_mean_size": 20.7, "mean_absolute_difference_in_changes_between_members_as_percent_of_their_mean_size": 29.6}}}]}